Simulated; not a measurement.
{"material": "amorphous Si₀.₆Sc₀.₄O₁.₈ on GaN", "family": "amorphous insulators on GaN and silicon carbide", "design": {"channel": "GaN", "host": "Si", "guest": "Sc", "share": 0.4, "nitrogen": 0}, "what": "one periodic stack of amorphous Si₀.₆Sc₀.₄O₁.₈ and GaN(0001), with two interfaces", "formula": "Ga120Sc16H18N120O81Si24", "method": "Quenched from the melt with the learned potential PET-MAD, and partly relaxed in r²SCAN with the channel's inner planes held. The barriers use this stack's line-up, HSE06 edges for the channel, and dielectric-dependent PBE0 edges for the vibrating glass. The channel is two mirrored halves, whose backs are capped with hydrogen and face each other across a gap.", "check_against_measurements": {"summary": "Barriers for holes were compared with 18 photoemission values from three groups, mostly of simple oxides on GaN. A change of insulator within one group's values was 0.63 eV off, against 1.03 eV for predicting no change, but among the metal oxides alone it was hardly better than predicting no change. Barriers for electrons failed the same check (1.6 eV off, no better than no change), and oxynitrides, the interface's own dipole and the other properties are unchecked.", "properties": {"barrier for holes": {"bar": "missed, with an error in a change of 0.63 eV, where 0.5 was allowed and predicting no change gives 1.03", "least_change_taken_as_resolved": "0.65 eV"}}, "failed": {"barrier for electrons": "an error in a change of 1.63 eV, against a bar of 0.50 and 1.60 for predicting no change"}}, "known_limit": "Against 12 measured cases on GaN and SiC, ten of this method's conduction edges were within about 0.8 eV, as often high as low. MgO's was about 3 eV too low, and that of an oxide of Al and Ti 1.5 eV too high. So a change in the barrier for electrons between insulators was no better than predicting none.", "caveats": ["By our own rule, a cell is partly crystallised if its cations' strongest Bragg peak is over half a perfect crystal's. Glassy ones have 0.15 to 0.4 of it, and some lie between.", "The hybrid's gaps of these glasses can miss those of real films by about 2 eV either way. Silica's is 9.9 eV against a measured 8.9 (Afanas'ev and Stesmans, 2000), and MgO's barriers on GaN are 2.3 eV for holes and 0.1 for electrons, against a measured 1.2 and 2.8 (Supardan and colleagues, 2019)."], "against_photoemission": "This very pair wasn't compared. In the check's SiO₂ on GaN, the barrier for holes is within 0.1 eV of the median of 2 series of measurements (whose values span 1.2 eV). This design may miss by another amount.", "quench_ps": 13.8, "partly_crystallised": false, "strongest_bragg_peak_of_the_cations": 0.246, "barriers_ev": {"electrons": 3.324, "holes": 1.374}, "r2scan_gap_at_one_k_point_ev": 2.086, "largest_force_left_ev_angstrom": 0.111, "structure_from_learned_potential": {"lattice_angstrom": [[9.567, 5.524, 0.0], [-9.567, 5.524, 0.0], [0.0, 0.0, 45.938]], "sites_fractional": [["Ga", 0.9945, 0.5001, 0.6132], ["Ga", 0.1612, 0.8309, 0.6117], ["Ga", 0.9964, 0.9985, 0.6094], ["Ga", 0.1585, 0.3321, 0.6073], ["Ga", 0.327, 0.664, 0.6082], ["Ga", 0.3311, 0.166, 0.61], ["Ga", 0.4921, 0.4988, 0.6081], ["Ga", 0.6659, 0.8345, 0.6056], ["Ga", 0.4968, 0.0049, 0.6115], ["Ga", 0.6652, 0.3462, 0.6126], ["Ga", 0.8329, 0.6682, 0.6119], ["Ga", 0.8327, 0.1727, 0.6098], ["N", 0.1621, 0.6659, 0.5967], ["N", 0.3296, 0.0003, 0.597], ["N", 0.1655, 0.1657, 0.5968], ["N", 0.3298, 0.5004, 0.5944], ["N", 0.4983, 0.8369, 0.5979], ["N", 0.4938, 0.3326, 0.5963], ["N", 0.6607, 0.6651, 0.597], ["N", 0.8298, 0.0011, 0.5958], ["N", 0.6628, 0.1738, 0.599], ["N", 0.8298, 0.503, 0.5967], ["N", 0.9985, 0.835, 0.5958], ["N", 0.9952, 0.337, 0.5953], ["Ga", 0.1644, 0.666, 0.5545], ["Ga", 0.3319, 0.9995, 0.5544], ["Ga", 0.167, 0.1663, 0.5539], ["Ga", 0.333, 0.5, 0.5529], ["Ga", 0.499, 0.8341, 0.5538], ["Ga", 0.4996, 0.3326, 0.5539], ["Ga", 0.667, 0.6657, 0.5537], ["Ga", 0.8342, 0.0012, 0.5533], ["Ga", 0.6662, 0.1685, 0.5552], ["Ga", 0.8334, 0.5003, 0.5548], ["Ga", 0.0002, 0.8331, 0.5542], ["Ga", 0.9992, 0.3349, 0.5537], ["N", 0.0, 0.5, 0.5403], ["N", 0.1667, 0.8333, 0.5403], ["N", 0.0, 0.0, 0.5403], ["N", 0.1667, 0.3333, 0.5403], ["N", 0.3333, 0.6667, 0.5403], ["N", 0.3333, 0.1667, 0.5403], ["N", 0.5, 0.5, 0.5403], ["N", 0.6667, 0.8333, 0.5403], ["N", 0.5, 0.0, 0.5403], ["N", 0.6667, 0.3333, 0.5403], ["N", 0.8333, 0.6667, 0.5403], ["N", 0.8333, 0.1667, 0.5403], ["Ga", 0.0, 0.5, 0.4977], ["Ga", 0.1667, 0.8333, 0.4977], ["Ga", 0.0, 0.0, 0.4977], ["Ga", 0.1667, 0.3333, 0.4977], ["Ga", 0.3333, 0.6667, 0.4977], ["Ga", 0.3333, 0.1667, 0.4977], ["Ga", 0.5, 0.5, 0.4977], ["Ga", 0.6667, 0.8333, 0.4977], ["Ga", 0.5, 0.0, 0.4977], ["Ga", 0.6667, 0.3333, 0.4977], ["Ga", 0.8333, 0.6667, 0.4977], ["Ga", 0.8333, 0.1667, 0.4977], ["N", 0.1667, 0.6667, 0.4838], ["N", 0.3333, 1.0, 0.4838], ["N", 0.1667, 0.1667, 0.4838], ["N", 0.3333, 0.5, 0.4838], ["N", 0.5, 0.8333, 0.4838], ["N", 0.5, 0.3333, 0.4838], ["N", 0.6667, 0.6667, 0.4838], ["N", 0.8333, 1.0, 0.4838], ["N", 0.6667, 0.1667, 0.4838], ["N", 0.8333, 0.5, 0.4838], ["N", 0.0, 0.8333, 0.4838], ["N", 1.0, 0.3333, 0.4838], ["Ga", 0.1667, 0.6667, 0.4412], ["Ga", 0.3333, 1.0, 0.4412], ["Ga", 0.1667, 0.1667, 0.4412], ["Ga", 0.3333, 0.5, 0.4412], ["Ga", 0.5, 0.8333, 0.4412], ["Ga", 0.5, 0.3333, 0.4412], ["Ga", 0.6667, 0.6667, 0.4412], ["Ga", 0.8333, 1.0, 0.4412], ["Ga", 0.6667, 0.1667, 0.4412], ["Ga", 0.8333, 0.5, 0.4412], ["Ga", 0.0, 0.8333, 0.4412], ["Ga", 1.0, 0.3333, 0.4412], ["N", 0.0, 0.5, 0.4272], ["N", 0.1667, 0.8333, 0.4272], ["N", 0.0, 0.0, 0.4272], ["N", 0.1667, 0.3333, 0.4272], ["N", 0.3333, 0.6667, 0.4272], ["N", 0.3333, 0.1667, 0.4272], ["N", 0.5, 0.5, 0.4272], ["N", 0.6667, 0.8333, 0.4272], ["N", 0.5, 0.0, 0.4272], ["N", 0.6667, 0.3333, 0.4272], ["N", 0.8333, 0.6667, 0.4272], ["N", 0.8333, 0.1667, 0.4272], ["Ga", 0.0, 0.5, 0.3846], ["Ga", 0.1667, 0.8333, 0.3846], ["Ga", 0.0, 0.0, 0.3846], ["Ga", 0.1667, 0.3333, 0.3846], ["Ga", 0.3333, 0.6667, 0.3846], ["Ga", 0.3333, 0.1667, 0.3846], ["Ga", 0.5, 0.5, 0.3846], ["Ga", 0.6667, 0.8333, 0.3846], ["Ga", 0.5, 0.0, 0.3846], ["Ga", 0.6667, 0.3333, 0.3846], ["Ga", 0.8333, 0.6667, 0.3846], ["Ga", 0.8333, 0.1667, 0.3846], ["N", 0.1667, 0.6667, 0.3707], ["N", 0.3333, 1.0, 0.3707], ["N", 0.1667, 0.1667, 0.3707], ["N", 0.3333, 0.5, 0.3707], ["N", 0.5, 0.8333, 0.3707], ["N", 0.5, 0.3333, 0.3707], ["N", 0.6667, 0.6667, 0.3707], ["N", 0.8333, 1.0, 0.3707], ["N", 0.6667, 0.1667, 0.3707], ["N", 0.8333, 0.5, 0.3707], ["N", 0.0, 0.8333, 0.3707], ["N", 1.0, 0.3333, 0.3707], ["H", 0.3333, 1.0, 0.3485], ["H", 0.1667, 0.1667, 0.3485], ["H", 0.3333, 0.5, 0.3485], ["H", 0.5, 0.8333, 0.3485], ["H", 0.6667, 0.6667, 0.3485], ["H", 0.6667, 0.1667, 0.3485], ["H", 0.8333, 0.5, 0.3485], ["H", 0.0, 0.8333, 0.3485], ["H", 1.0, 0.3333, 0.3485], ["Ga", 0.9938, 0.4947, 0.0017], ["Ga", 0.1688, 0.8255, 0.9998], ["Ga", 0.0205, 0.0012, 0.0013], ["Ga", 0.1698, 0.3398, 0.9996], ["Ga", 0.3419, 0.6663, 0.9997], ["Ga", 0.3361, 0.1586, 0.9978], ["Ga", 0.5047, 0.5035, 0.9993], ["Ga", 0.6725, 0.8331, 0.0031], ["Ga", 0.5089, 0.9997, 0.9979], ["Ga", 0.6517, 0.319, 0.0018], ["Ga", 0.8342, 0.664, 0.0004], ["Ga", 0.8382, 0.1616, 0.9991], ["N", 0.1696, 0.6615, 0.0134], ["N", 0.3373, 0.9921, 0.0126], ["N", 0.1744, 0.1751, 0.0138], ["N", 0.3386, 0.5003, 0.0142], ["N", 0.5046, 0.8326, 0.0146], ["N", 0.4936, 0.3344, 0.0145], ["N", 0.6689, 0.6655, 0.0152], ["N", 0.8462, 0.9974, 0.0138], ["N", 0.6725, 0.1634, 0.0141], ["N", 0.8218, 0.4917, 0.0142], ["N", 0.0055, 0.8284, 0.014], ["N", 0.9984, 0.3301, 0.0138], ["Ga", 0.1678, 0.6665, 0.0563], ["Ga", 0.3345, 0.9993, 0.0557], ["Ga", 0.1686, 0.1689, 0.0563], ["Ga", 0.3345, 0.5, 0.0563], ["Ga", 0.4998, 0.8334, 0.0566], ["Ga", 0.4985, 0.3339, 0.0566], ["Ga", 0.6663, 0.6657, 0.057], ["Ga", 0.8354, 0.0003, 0.0566], ["Ga", 0.6674, 0.1657, 0.0564], ["Ga", 0.831, 0.4987, 0.0567], ["Ga", 0.0006, 0.8326, 0.0567], ["Ga", 0.9997, 0.3323, 0.0564], ["N", 0.0, 0.5, 0.0705], ["N", 0.1667, 0.8333, 0.0705], ["N", 0.0, 0.0, 0.0705], ["N", 0.1667, 0.3333, 0.0705], ["N", 0.3333, 0.6667, 0.0705], ["N", 0.3333, 0.1667, 0.0705], ["N", 0.5, 0.5, 0.0705], ["N", 0.6667, 0.8333, 0.0705], ["N", 0.5, 0.0, 0.0705], ["N", 0.6667, 0.3333, 0.0705], ["N", 0.8333, 0.6667, 0.0705], ["N", 0.8333, 0.1667, 0.0705], ["Ga", 0.0, 0.5, 0.1131], ["Ga", 0.1667, 0.8333, 0.1131], ["Ga", 0.0, 0.0, 0.1131], ["Ga", 0.1667, 0.3333, 0.1131], ["Ga", 0.3333, 0.6667, 0.1131], ["Ga", 0.3333, 0.1667, 0.1131], ["Ga", 0.5, 0.5, 0.1131], ["Ga", 0.6667, 0.8333, 0.1131], ["Ga", 0.5, 0.0, 0.1131], ["Ga", 0.6667, 0.3333, 0.1131], ["Ga", 0.8333, 0.6667, 0.1131], ["Ga", 0.8333, 0.1667, 0.1131], ["N", 0.1667, 0.6667, 0.127], ["N", 0.3333, 1.0, 0.127], ["N", 0.1667, 0.1667, 0.127], ["N", 0.3333, 0.5, 0.127], ["N", 0.5, 0.8333, 0.127], ["N", 0.5, 0.3333, 0.127], ["N", 0.6667, 0.6667, 0.127], ["N", 0.8333, 1.0, 0.127], ["N", 0.6667, 0.1667, 0.127], ["N", 0.8333, 0.5, 0.127], ["N", 0.0, 0.8333, 0.127], ["N", 1.0, 0.3333, 0.127], ["Ga", 0.1667, 0.6667, 0.1696], ["Ga", 0.3333, 1.0, 0.1696], ["Ga", 0.1667, 0.1667, 0.1696], ["Ga", 0.3333, 0.5, 0.1696], ["Ga", 0.5, 0.8333, 0.1696], ["Ga", 0.5, 0.3333, 0.1696], ["Ga", 0.6667, 0.6667, 0.1696], ["Ga", 0.8333, 1.0, 0.1696], ["Ga", 0.6667, 0.1667, 0.1696], ["Ga", 0.8333, 0.5, 0.1696], ["Ga", 0.0, 0.8333, 0.1696], ["Ga", 1.0, 0.3333, 0.1696], ["N", 0.0, 0.5, 0.1835], ["N", 0.1667, 0.8333, 0.1835], ["N", 0.0, 0.0, 0.1835], ["N", 0.1667, 0.3333, 0.1835], ["N", 0.3333, 0.6667, 0.1835], ["N", 0.3333, 0.1667, 0.1835], ["N", 0.5, 0.5, 0.1835], ["N", 0.6667, 0.8333, 0.1835], ["N", 0.5, 0.0, 0.1835], ["N", 0.6667, 0.3333, 0.1835], ["N", 0.8333, 0.6667, 0.1835], ["N", 0.8333, 0.1667, 0.1835], ["Ga", 0.0, 0.5, 0.2261], ["Ga", 0.1667, 0.8333, 0.2261], ["Ga", 0.0, 0.0, 0.2261], ["Ga", 0.1667, 0.3333, 0.2261], ["Ga", 0.3333, 0.6667, 0.2261], ["Ga", 0.3333, 0.1667, 0.2261], ["Ga", 0.5, 0.5, 0.2261], ["Ga", 0.6667, 0.8333, 0.2261], ["Ga", 0.5, 0.0, 0.2261], ["Ga", 0.6667, 0.3333, 0.2261], ["Ga", 0.8333, 0.6667, 0.2261], ["Ga", 0.8333, 0.1667, 0.2261], ["N", 0.1667, 0.6667, 0.2401], ["N", 0.3333, 1.0, 0.2401], ["N", 0.1667, 0.1667, 0.2401], ["N", 0.3333, 0.5, 0.2401], ["N", 0.5, 0.8333, 0.2401], ["N", 0.5, 0.3333, 0.2401], ["N", 0.6667, 0.6667, 0.2401], ["N", 0.8333, 1.0, 0.2401], ["N", 0.6667, 0.1667, 0.2401], ["N", 0.8333, 0.5, 0.2401], ["N", 0.0, 0.8333, 0.2401], ["N", 1.0, 0.3333, 0.2401], ["H", 0.3333, 1.0, 0.2623], ["H", 0.1667, 0.1667, 0.2623], ["H", 0.3333, 0.5, 0.2623], ["H", 0.5, 0.8333, 0.2623], ["H", 0.6667, 0.6667, 0.2623], ["H", 0.6667, 0.1667, 0.2623], ["H", 0.8333, 0.5, 0.2623], ["H", 0.0, 0.8333, 0.2623], ["H", 1.0, 0.3333, 0.2623], ["Si", 0.8679, 0.0706, 0.814], ["Si", 0.1742, 0.5143, 0.7149], ["Sc", 0.9197, 0.5939, 0.8725], ["O", 0.514, 0.2025, 0.9716], ["O", 0.6774, 0.8309, 0.9605], ["Sc", 0.3315, 0.7988, 0.6789], ["Si", 0.683, 0.9817, 0.9469], ["O", 0.7068, 0.4137, 0.8821], ["Sc", 0.9952, 0.8304, 0.6714], ["O", 0.1508, 0.5752, 0.9256], ["O", 0.4387, 0.466, 0.6501], ["O", 0.2551, 0.5409, 0.745], ["O", 0.7914, 0.6424, 0.8458], ["O", 0.3542, 0.3491, 0.7604], ["Si", 0.5618, 0.1668, 0.8375], ["O", 0.8326, 0.7147, 0.9623], ["O", 0.4731, 0.3875, 0.6999], ["O", 0.8577, 0.1673, 0.6479], ["O", 0.7449, 0.923, 0.6719], ["O", 0.6916, 0.3125, 0.8257], ["O", 0.1644, 0.3779, 0.961], ["Si", 0.6912, 0.694, 0.948], ["O", 0.0655, 0.2258, 0.8999], ["O", 0.9589, 0.6971, 0.7055], ["O", 0.9918, 0.0116, 0.6494], ["O", 0.013, 0.1407, 0.7489], ["O", 0.6374, 0.4055, 0.6492], ["O", 0.3591, 0.6487, 0.9604], ["O", 0.7015, 0.9733, 0.9126], ["O", 0.3208, 0.969, 0.6971], ["O", 0.6091, 0.5551, 0.7601], ["Si", 0.8924, 0.0651, 0.6659], ["Si", 0.0639, 0.1102, 0.7182], ["O", 0.7098, 0.2016, 0.7407], ["Si", 0.6358, 0.2687, 0.7229], ["O", 0.8667, 0.2987, 0.8827], ["Si", 0.1967, 0.955, 0.9408], ["Si", 0.1614, 0.6567, 0.8221], ["O", 0.4625, 0.9927, 0.6511], ["Sc", 0.8028, 0.1031, 0.753], ["O", 0.1829, 0.4232, 0.8584], ["Si", 0.2434, 0.5189, 0.942], ["O", 0.3061, 0.4721, 0.9127], ["O", 0.3271, 0.6356, 0.6481], ["O", 0.3196, 0.7042, 0.8339], ["Sc", 0.7633, 0.6253, 0.7309], ["O", 0.0289, 0.9518, 0.7114], ["Sc", 0.0924, 0.8471, 0.7367], ["O", 0.5765, 0.1976, 0.6903], ["O", 0.1336, 0.7777, 0.8114], ["O", 0.95, 0.6266, 0.914], ["Sc", 0.5119, 0.8708, 0.8101], ["O", 0.2405, 0.2362, 0.8207], ["O", 0.14, 0.9849, 0.7715], ["Sc", 0.7083, 0.7423, 0.8675], ["Sc", 0.8711, 0.0923, 0.8902], ["Sc", 0.5012, 0.4709, 0.9098], ["O", 0.9778, 0.2308, 0.8027], ["Sc", 0.4121, 0.5741, 0.8379], ["O", 0.9033, 0.9233, 0.8788], ["Si", 0.0534, 0.9254, 0.8806], ["O", 0.5533, 0.5454, 0.9587], ["O", 0.684, 0.7115, 0.7065], ["O", 0.848, 0.1061, 0.8471], ["O", 0.4464, 0.2184, 0.8451], ["O", 0.6749, 0.6779, 0.9131], ["Sc", 0.9377, 0.51, 0.692], ["Si", 0.4755, 0.4829, 0.7799], ["Si", 0.4954, 0.3645, 0.6661], ["O", 0.3589, 0.0274, 0.9311], ["O", 0.7196, 0.9467, 0.7285], ["Si", 0.4318, 0.083, 0.6754], ["O", 0.6028, 0.137, 0.8697], ["Si", 0.4988, 0.1813, 0.9362], ["O", 0.0283, 0.5418, 0.8423], ["O", 0.8366, 0.7085, 0.6491], ["O", 0.3859, 0.1919, 0.656], ["Si", 0.3888, 0.296, 0.7293], ["O", 0.1571, 0.8288, 0.651], ["O", 0.9613, 0.5219, 0.9647], ["O", 0.1508, 0.5611, 0.7933], ["O", 0.4643, 0.2944, 0.9233], ["O", 0.046, 0.7906, 0.8672], ["O", 0.8226, 0.1127, 0.9606], ["O", 0.3922, 0.7894, 0.7748], ["O", 0.9828, 0.1483, 0.694], ["Si", 0.2955, 0.624, 0.7748], ["O", 0.0113, 0.4046, 0.7144], ["Si", 0.2042, 0.352, 0.8876], ["O", 0.5847, 0.7661, 0.8379], ["Sc", 0.1284, 0.1519, 0.7857], ["O", 0.2752, 0.4786, 0.6947], ["O", 0.649, 0.2138, 0.9227], ["Si", 0.0462, 0.6256, 0.9389], ["O", 0.4901, 0.2377, 0.7393], ["O", 0.1794, 0.0365, 0.9689], ["O", 0.5321, 0.5425, 0.8679], ["O", 0.098, 0.9482, 0.9149], ["O", 0.7437, 0.4341, 0.7161], ["Sc", 0.6313, 0.4467, 0.842], ["Si", 0.2964, 0.4833, 0.6605], ["O", 0.4941, 0.8003, 0.695], ["Si", 0.6531, 0.8382, 0.7017], ["O", 0.9644, 0.4935, 0.6513], ["Sc", 0.001, 0.8318, 0.7989], ["O", 0.9535, 0.9873, 0.8089], ["O", 0.9259, 0.7321, 0.7614], ["O", 0.4969, 0.0321, 0.8179], ["O", 0.393, 0.5674, 0.7907], ["O", 0.1779, 0.6564, 0.7032], ["O", 0.2343, 0.1965, 0.7166], ["O", 0.145, 0.7934, 0.9546], ["O", 0.5439, 0.9713, 0.9601], ["O", 0.1738, 0.0489, 0.8612], ["Sc", 0.981, 0.3381, 0.8425], ["O", 0.3162, 0.3051, 0.8771], ["Si", 0.2914, 0.1974, 0.8499], ["Si", 0.7093, 0.27, 0.8899], ["O", 0.7277, 0.0032, 0.7939], ["O", 0.1696, 0.3496, 0.6463], ["O", 0.5045, 0.4592, 0.8131]]}, "structure_after_r2scan": {"lattice_angstrom": [[9.567, 5.524, 0.0], [-9.567, 5.524, 0.0], [0.0, 0.0, 45.938]], "sites_fractional": [["Ga", 0.9961, 0.4989, 0.6137], ["Ga", 0.1635, 0.8297, 0.6125], ["Ga", 0.9996, 0.9972, 0.6102], ["Ga", 0.1604, 0.3311, 0.6077], ["Ga", 0.3291, 0.6621, 0.6088], ["Ga", 0.3339, 0.1654, 0.6104], ["Ga", 0.4946, 0.4978, 0.6085], ["Ga", 0.668, 0.8348, 0.6069], ["Ga", 0.4993, 0.0041, 0.6116], ["Ga", 0.6687, 0.3457, 0.6128], ["Ga", 0.8367, 0.6679, 0.6133], ["Ga", 0.8358, 0.1716, 0.6106], ["N", 0.1646, 0.665, 0.5971], ["N", 0.332, 0.9999, 0.5973], ["N", 0.1677, 0.1649, 0.597], ["N", 0.3322, 0.4993, 0.5946], ["N", 0.4999, 0.8357, 0.598], ["N", 0.4965, 0.3321, 0.5965], ["N", 0.6642, 0.6654, 0.598], ["N", 0.8326, 0.0, 0.5962], ["N", 0.6661, 0.1731, 0.5991], ["N", 0.8324, 0.5031, 0.5969], ["N", 0.001, 0.834, 0.5963], ["N", 0.9974, 0.336, 0.5955], ["Ga", 0.1647, 0.6658, 0.5549], ["Ga", 0.3321, 0.9993, 0.5547], ["Ga", 0.1672, 0.1661, 0.5542], ["Ga", 0.3332, 0.4999, 0.5531], ["Ga", 0.4993, 0.8339, 0.5542], ["Ga", 0.4999, 0.3325, 0.5541], ["Ga", 0.6676, 0.6659, 0.5543], ["Ga", 0.8344, 0.001, 0.5537], ["Ga", 0.6669, 0.1686, 0.5554], ["Ga", 0.8338, 0.5006, 0.5551], ["Ga", 0.0004, 0.8329, 0.5546], ["Ga", 0.9994, 0.335, 0.554], ["N", 0.0, 0.5, 0.5403], ["N", 0.1667, 0.8333, 0.5403], ["N", 0.0, 0.0, 0.5403], ["N", 0.1667, 0.3333, 0.5403], ["N", 0.3333, 0.6667, 0.5403], ["N", 0.3333, 0.1667, 0.5403], ["N", 0.5, 0.5, 0.5403], ["N", 0.6667, 0.8333, 0.5403], ["N", 0.5, 0.0, 0.5403], ["N", 0.6667, 0.3333, 0.5403], ["N", 0.8333, 0.6667, 0.5403], ["N", 0.8333, 0.1667, 0.5403], ["Ga", 0.0, 0.5, 0.4977], ["Ga", 0.1667, 0.8333, 0.4977], ["Ga", 0.0, 0.0, 0.4977], ["Ga", 0.1667, 0.3333, 0.4977], ["Ga", 0.3333, 0.6667, 0.4977], ["Ga", 0.3333, 0.1667, 0.4977], ["Ga", 0.5, 0.5, 0.4977], ["Ga", 0.6667, 0.8333, 0.4977], ["Ga", 0.5, 0.0, 0.4977], ["Ga", 0.6667, 0.3333, 0.4977], ["Ga", 0.8333, 0.6667, 0.4977], ["Ga", 0.8333, 0.1667, 0.4977], ["N", 0.1667, 0.6667, 0.4838], ["N", 0.3333, 1.0, 0.4838], ["N", 0.1667, 0.1667, 0.4838], ["N", 0.3333, 0.5, 0.4838], ["N", 0.5, 0.8333, 0.4838], ["N", 0.5, 0.3333, 0.4838], ["N", 0.6667, 0.6667, 0.4838], ["N", 0.8333, 1.0, 0.4838], ["N", 0.6667, 0.1667, 0.4838], ["N", 0.8333, 0.5, 0.4838], ["N", 0.0, 0.8333, 0.4838], ["N", 1.0, 0.3333, 0.4838], ["Ga", 0.1667, 0.6667, 0.4412], ["Ga", 0.3333, 1.0, 0.4412], ["Ga", 0.1667, 0.1667, 0.4412], ["Ga", 0.3333, 0.5, 0.4412], ["Ga", 0.5, 0.8333, 0.4412], ["Ga", 0.5, 0.3333, 0.4412], ["Ga", 0.6667, 0.6667, 0.4412], ["Ga", 0.8333, 1.0, 0.4412], ["Ga", 0.6667, 0.1667, 0.4412], ["Ga", 0.8333, 0.5, 0.4412], ["Ga", 0.0, 0.8333, 0.4412], ["Ga", 1.0, 0.3333, 0.4412], ["N", 0.0, 0.5, 0.4272], ["N", 0.1667, 0.8333, 0.4272], ["N", 0.0, 0.0, 0.4272], ["N", 0.1667, 0.3333, 0.4272], ["N", 0.3333, 0.6667, 0.4272], ["N", 0.3333, 0.1667, 0.4272], ["N", 0.5, 0.5, 0.4272], ["N", 0.6667, 0.8333, 0.4272], ["N", 0.5, 0.0, 0.4272], ["N", 0.6667, 0.3333, 0.4272], ["N", 0.8333, 0.6667, 0.4272], ["N", 0.8333, 0.1667, 0.4272], ["Ga", 0.0, 0.5, 0.3846], ["Ga", 0.1667, 0.8333, 0.3846], ["Ga", 0.0, 0.0, 0.3846], ["Ga", 0.1667, 0.3333, 0.3846], ["Ga", 0.3333, 0.6667, 0.3846], ["Ga", 0.3333, 0.1667, 0.3846], ["Ga", 0.5, 0.5, 0.3846], ["Ga", 0.6667, 0.8333, 0.3846], ["Ga", 0.5, 0.0, 0.3846], ["Ga", 0.6667, 0.3333, 0.3846], ["Ga", 0.8333, 0.6667, 0.3846], ["Ga", 0.8333, 0.1667, 0.3846], ["N", 0.1667, 0.6667, 0.3707], ["N", 0.3333, 1.0, 0.3707], ["N", 0.1667, 0.1667, 0.3707], ["N", 0.3333, 0.5, 0.3707], ["N", 0.5, 0.8333, 0.3707], ["N", 0.5, 0.3333, 0.3707], ["N", 0.6667, 0.6667, 0.3707], ["N", 0.8333, 1.0, 0.3707], ["N", 0.6667, 0.1667, 0.3707], ["N", 0.8333, 0.5, 0.3707], ["N", 0.0, 0.8333, 0.3707], ["N", 1.0, 0.3333, 0.3707], ["H", 0.3333, 1.0, 0.3485], ["H", 0.1667, 0.1667, 0.3485], ["H", 0.3333, 0.5, 0.3485], ["H", 0.5, 0.8333, 0.3485], ["H", 0.6667, 0.6667, 0.3485], ["H", 0.6667, 0.1667, 0.3485], ["H", 0.8333, 0.5, 0.3485], ["H", 0.0, 0.8333, 0.3485], ["H", 1.0, 0.3333, 0.3485], ["Ga", 0.9932, 0.4979, 0.001], ["Ga", 0.1692, 0.8285, 0.9994], ["Ga", 0.0194, 0.0039, 0.001], ["Ga", 0.1687, 0.3422, 0.9995], ["Ga", 0.341, 0.6675, 0.9995], ["Ga", 0.3363, 0.1619, 0.9976], ["Ga", 0.5044, 0.5052, 0.9994], ["Ga", 0.6723, 0.8343, 0.0032], ["Ga", 0.5078, 1.0, 0.9985], ["Ga", 0.6502, 0.3211, 0.0016], ["Ga", 0.8339, 0.6659, 0.9999], ["Ga", 0.8368, 0.1633, 0.9992], ["N", 0.1693, 0.6639, 0.0132], ["N", 0.3372, 0.9951, 0.0125], ["N", 0.1737, 0.1771, 0.0137], ["N", 0.3382, 0.5019, 0.0142], ["N", 0.5041, 0.8331, 0.0147], ["N", 0.4932, 0.3366, 0.015], ["N", 0.6692, 0.6674, 0.0152], ["N", 0.8455, 0.9993, 0.0138], ["N", 0.6711, 0.1654, 0.0141], ["N", 0.8214, 0.4935, 0.014], ["N", 0.0056, 0.831, 0.0136], ["N", 0.9973, 0.3329, 0.0136], ["Ga", 0.1677, 0.6667, 0.0561], ["Ga", 0.3343, 0.9995, 0.0557], ["Ga", 0.1685, 0.1693, 0.0562], ["Ga", 0.3345, 0.5002, 0.0562], ["Ga", 0.4997, 0.8332, 0.0566], ["Ga", 0.4984, 0.3343, 0.0567], ["Ga", 0.6663, 0.6659, 0.057], ["Ga", 0.8355, 0.0005, 0.0565], ["Ga", 0.6673, 0.1662, 0.0564], ["Ga", 0.8308, 0.4989, 0.0564], ["Ga", 0.0006, 0.8328, 0.0565], ["Ga", 0.9994, 0.3329, 0.0561], ["N", 0.0, 0.5, 0.0705], ["N", 0.1667, 0.8333, 0.0705], ["N", 0.0, 0.0, 0.0705], ["N", 0.1667, 0.3333, 0.0705], ["N", 0.3333, 0.6667, 0.0705], ["N", 0.3333, 0.1667, 0.0705], ["N", 0.5, 0.5, 0.0705], ["N", 0.6667, 0.8333, 0.0705], ["N", 0.5, 0.0, 0.0705], ["N", 0.6667, 0.3333, 0.0705], ["N", 0.8333, 0.6667, 0.0705], ["N", 0.8333, 0.1667, 0.0705], ["Ga", 0.0, 0.5, 0.1131], ["Ga", 0.1667, 0.8333, 0.1131], ["Ga", 0.0, 0.0, 0.1131], ["Ga", 0.1667, 0.3333, 0.1131], ["Ga", 0.3333, 0.6667, 0.1131], ["Ga", 0.3333, 0.1667, 0.1131], ["Ga", 0.5, 0.5, 0.1131], ["Ga", 0.6667, 0.8333, 0.1131], ["Ga", 0.5, 0.0, 0.1131], ["Ga", 0.6667, 0.3333, 0.1131], ["Ga", 0.8333, 0.6667, 0.1131], ["Ga", 0.8333, 0.1667, 0.1131], ["N", 0.1667, 0.6667, 0.127], ["N", 0.3333, 1.0, 0.127], ["N", 0.1667, 0.1667, 0.127], ["N", 0.3333, 0.5, 0.127], ["N", 0.5, 0.8333, 0.127], ["N", 0.5, 0.3333, 0.127], ["N", 0.6667, 0.6667, 0.127], ["N", 0.8333, 1.0, 0.127], ["N", 0.6667, 0.1667, 0.127], ["N", 0.8333, 0.5, 0.127], ["N", 0.0, 0.8333, 0.127], ["N", 1.0, 0.3333, 0.127], ["Ga", 0.1667, 0.6667, 0.1696], ["Ga", 0.3333, 1.0, 0.1696], ["Ga", 0.1667, 0.1667, 0.1696], ["Ga", 0.3333, 0.5, 0.1696], ["Ga", 0.5, 0.8333, 0.1696], ["Ga", 0.5, 0.3333, 0.1696], ["Ga", 0.6667, 0.6667, 0.1696], ["Ga", 0.8333, 1.0, 0.1696], ["Ga", 0.6667, 0.1667, 0.1696], ["Ga", 0.8333, 0.5, 0.1696], ["Ga", 0.0, 0.8333, 0.1696], ["Ga", 1.0, 0.3333, 0.1696], ["N", 0.0, 0.5, 0.1835], ["N", 0.1667, 0.8333, 0.1835], ["N", 0.0, 0.0, 0.1835], ["N", 0.1667, 0.3333, 0.1835], ["N", 0.3333, 0.6667, 0.1835], ["N", 0.3333, 0.1667, 0.1835], ["N", 0.5, 0.5, 0.1835], ["N", 0.6667, 0.8333, 0.1835], ["N", 0.5, 0.0, 0.1835], ["N", 0.6667, 0.3333, 0.1835], ["N", 0.8333, 0.6667, 0.1835], ["N", 0.8333, 0.1667, 0.1835], ["Ga", 0.0, 0.5, 0.2261], ["Ga", 0.1667, 0.8333, 0.2261], ["Ga", 0.0, 0.0, 0.2261], ["Ga", 0.1667, 0.3333, 0.2261], ["Ga", 0.3333, 0.6667, 0.2261], ["Ga", 0.3333, 0.1667, 0.2261], ["Ga", 0.5, 0.5, 0.2261], ["Ga", 0.6667, 0.8333, 0.2261], ["Ga", 0.5, 0.0, 0.2261], ["Ga", 0.6667, 0.3333, 0.2261], ["Ga", 0.8333, 0.6667, 0.2261], ["Ga", 0.8333, 0.1667, 0.2261], ["N", 0.1667, 0.6667, 0.2401], ["N", 0.3333, 1.0, 0.2401], ["N", 0.1667, 0.1667, 0.2401], ["N", 0.3333, 0.5, 0.2401], ["N", 0.5, 0.8333, 0.2401], ["N", 0.5, 0.3333, 0.2401], ["N", 0.6667, 0.6667, 0.2401], ["N", 0.8333, 1.0, 0.2401], ["N", 0.6667, 0.1667, 0.2401], ["N", 0.8333, 0.5, 0.2401], ["N", 0.0, 0.8333, 0.2401], ["N", 1.0, 0.3333, 0.2401], ["H", 0.3333, 1.0, 0.2623], ["H", 0.1667, 0.1667, 0.2623], ["H", 0.3333, 0.5, 0.2623], ["H", 0.5, 0.8333, 0.2623], ["H", 0.6667, 0.6667, 0.2623], ["H", 0.6667, 0.1667, 0.2623], ["H", 0.8333, 0.5, 0.2623], ["H", 0.0, 0.8333, 0.2623], ["H", 1.0, 0.3333, 0.2623], ["Si", 0.8458, 0.0554, 0.8159], ["Si", 0.1757, 0.5061, 0.7141], ["Sc", 0.9267, 0.6082, 0.8715], ["O", 0.5128, 0.2135, 0.9711], ["O", 0.6742, 0.8322, 0.9607], ["Sc", 0.3372, 0.7973, 0.6794], ["Si", 0.679, 0.9824, 0.9472], ["O", 0.7211, 0.4268, 0.8808], ["Sc", 0.0059, 0.8272, 0.6743], ["O", 0.1486, 0.5812, 0.9254], ["O", 0.443, 0.4626, 0.6504], ["O", 0.2555, 0.5426, 0.7446], ["O", 0.7985, 0.6523, 0.8423], ["O", 0.3659, 0.3639, 0.7591], ["Si", 0.5562, 0.1662, 0.8393], ["O", 0.8282, 0.7152, 0.962], ["O", 0.4775, 0.3844, 0.7], ["O", 0.8675, 0.1652, 0.6484], ["O", 0.7499, 0.9202, 0.6719], ["O", 0.693, 0.3055, 0.8267], ["O", 0.1599, 0.3838, 0.9612], ["Si", 0.6868, 0.695, 0.9477], ["O", 0.0661, 0.2159, 0.9033], ["O", 0.9687, 0.6946, 0.709], ["O", 0.9975, 0.0056, 0.6502], ["O", 0.0146, 0.1368, 0.7503], ["O", 0.6428, 0.4033, 0.6495], ["O", 0.3567, 0.6514, 0.9602], ["O", 0.6963, 0.9747, 0.913], ["O", 0.3316, 0.968, 0.6974], ["O", 0.6215, 0.5662, 0.7612], ["Si", 0.8995, 0.0615, 0.6665], ["Si", 0.0683, 0.1058, 0.7199], ["O", 0.7101, 0.198, 0.7423], ["Si", 0.6398, 0.2674, 0.7241], ["O", 0.863, 0.2934, 0.8841], ["Si", 0.2019, 0.9636, 0.9401], ["Si", 0.1565, 0.6446, 0.8217], ["O", 0.4728, 0.9936, 0.6514], ["Sc", 0.8029, 0.0986, 0.7541], ["O", 0.1453, 0.401, 0.8596], ["Si", 0.2395, 0.5228, 0.9417], ["O", 0.2967, 0.4739, 0.9122], ["O", 0.3336, 0.6328, 0.6486], ["O", 0.313, 0.6932, 0.8347], ["Sc", 0.77, 0.6246, 0.7317], ["O", 0.0325, 0.9463, 0.7148], ["Sc", 0.0863, 0.843, 0.7437], ["O", 0.5834, 0.1978, 0.6912], ["O", 0.1268, 0.7616, 0.8095], ["O", 0.9612, 0.6482, 0.9128], ["Sc", 0.4989, 0.8656, 0.8104], ["O", 0.2411, 0.2488, 0.8198], ["O", 0.126, 0.9749, 0.7774], ["Sc", 0.711, 0.7484, 0.8664], ["Sc", 0.8684, 0.0972, 0.8917], ["Sc", 0.4938, 0.4773, 0.9084], ["O", 0.9567, 0.2127, 0.8032], ["Sc", 0.4182, 0.5737, 0.837], ["O", 0.9023, 0.9287, 0.8799], ["Si", 0.0549, 0.9372, 0.8798], ["O", 0.5495, 0.5474, 0.9589], ["O", 0.6917, 0.71, 0.7064], ["O", 0.8263, 0.0968, 0.8485], ["O", 0.4477, 0.2293, 0.845], ["O", 0.6697, 0.6818, 0.9129], ["Sc", 0.9426, 0.5073, 0.6927], ["Si", 0.483, 0.493, 0.7792], ["Si", 0.5013, 0.3622, 0.6664], ["O", 0.3642, 0.0376, 0.9307], ["O", 0.726, 0.945, 0.7286], ["Si", 0.4409, 0.0825, 0.6757], ["O", 0.5937, 0.1452, 0.8724], ["Si", 0.5011, 0.1935, 0.9357], ["O", 0.02, 0.5386, 0.8423], ["O", 0.8516, 0.703, 0.651], ["O", 0.3932, 0.1899, 0.6564], ["Si", 0.394, 0.2973, 0.7298], ["O", 0.1661, 0.8289, 0.6517], ["O", 0.9621, 0.5363, 0.9644], ["O", 0.1492, 0.5438, 0.7943], ["O", 0.4644, 0.3026, 0.9215], ["O", 0.0447, 0.8069, 0.8627], ["O", 0.8195, 0.1132, 0.9608], ["O", 0.3716, 0.7877, 0.7756], ["O", 0.9897, 0.1422, 0.6949], ["Si", 0.2918, 0.6215, 0.7746], ["O", 0.0125, 0.3972, 0.7148], ["Si", 0.1898, 0.3474, 0.8881], ["O", 0.5822, 0.7675, 0.8382], ["Sc", 0.1056, 0.1359, 0.7895], ["O", 0.2792, 0.469, 0.6952], ["O", 0.6558, 0.2319, 0.924], ["Si", 0.049, 0.6376, 0.9385], ["O", 0.4952, 0.2395, 0.7405], ["O", 0.1819, 0.0432, 0.9682], ["O", 0.544, 0.5473, 0.8668], ["O", 0.1038, 0.9492, 0.9136], ["O", 0.749, 0.4322, 0.7173], ["Sc", 0.6401, 0.4518, 0.8401], ["Si", 0.3016, 0.4801, 0.661], ["O", 0.4994, 0.7954, 0.6953], ["Si", 0.6592, 0.8355, 0.7018], ["O", 0.9666, 0.4886, 0.6517], ["Sc", 0.9825, 0.812, 0.8054], ["O", 0.9328, 0.9725, 0.813], ["O", 0.9171, 0.7253, 0.7658], ["O", 0.4862, 0.0255, 0.8216], ["O", 0.4058, 0.5833, 0.7895], ["O", 0.1792, 0.6436, 0.7003], ["O", 0.2387, 0.1916, 0.7184], ["O", 0.1512, 0.8027, 0.9546], ["O", 0.5418, 0.975, 0.9606], ["O", 0.1749, 0.0669, 0.8617], ["Sc", 0.9555, 0.329, 0.8414], ["O", 0.3169, 0.3249, 0.8752], ["Si", 0.2935, 0.2122, 0.849], ["Si", 0.7114, 0.2791, 0.8906], ["O", 0.7108, 0.9909, 0.7945], ["O", 0.1742, 0.3475, 0.6465], ["O", 0.5071, 0.4649, 0.8126]]}, "definitions": "The barrier for holes is the channel's valence edge less the insulator's, and that for electrons is the insulator's conduction edge less the channel's. By our own rule, the glass's valence edge passes over one filled level for every 20 anions, which in oxides usually puts it 0.2 to 0.7 eV under the highest, and with nitrogen can put it further. Its conduction edge passes over up to as many empty levels that are spread over fewer than ten atoms.", "run_times": ["r²SCAN and HSE06 on the channel's crystal (4 atoms): 11 s on 16 vCPUs (Intel Xeon).", "melt, quench and vibrations of the glass with PET-MAD, 6 runs (112 atoms): 978 to 3,005 s each on 4 vCPUs (AMD EPYC, Intel Xeon).", "r²SCAN relaxation of the glass in the DFT code, 6 runs (112 atoms): 117 to 459 s each on 16 vCPUs (AMD EPYC).", "levels of the glass in the DFT code, once with HSE06 and twice with dielectric-dependent PBE0, 6 runs (112 atoms): 226 to 379 s each on 16 vCPUs (AMD EPYC, Intel Xeon).", "melt and quench of the insulator on the channel with PET-MAD, 10 runs (289 atoms): 1,068 to 1,931 s each on 16 vCPUs (AMD EPYC, Intel Xeon).", "r²SCAN relaxation of the stack in the DFT code, 10 runs (379 atoms): 428 to 923 s each on 16 vCPUs (AMD EPYC, Intel Xeon)."]}